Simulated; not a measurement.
{"formula": "CuMg2Se3", "space_group": "P6_3/mcm", "property": "optical response and colour of a metal", "method": {"name": "r²SCAN", "program": "dft", "known_error": "In our tests on 21 metals, its reflectance near 633 nm missed the measured one by 4 percentage points in the median, but by 19 to 28 in copper, TiN and AuAl₂, and in an earlier test by 38 in VN."}, "notes": ["The spectrum is that of independent particles, without local fields or spin–orbit coupling. The free electrons' damping isn't calculated, but taken as 0.1 eV. The transitions between bands are smeared by 0.1 eV, and their lifetimes, which would smooth peaks and dips, are left out.", "A reflectance is a flat surface's at normal incidence, and the colour is that of its mirror reflection in daylight. They and ε are means over polarisations. The film is free-standing and has that mean ε, and the sunlight is AM1.5G. The sphere is far smaller than the wavelength, and a value for a range is a mean over photon energy. The dip is the lowest clear local minimum from 390 to 750 nm, and its place is only rough.", "The lowest plasmon is taken as the first energy at which ε₁ rises through zero with an ε₂ under 2, or under 5 if that zero is sharp. The strongest peak of energy loss can lie far higher."], "values": {"unscreened_plasma_energy_of_free_electrons_eV": 3.23, "least_unscreened_plasma_energy_over_polarisations_eV": 0.68, "polarisation_of_plasmon_and_onset": "across c", "lowest_plasmon_eV": 1.83, "interband_onset_eV": null, "width_of_clear_window_above_plasmon_eV": 0.0, "reflectance_percent": {"450 nm": 13, "550 nm": 10, "633 nm": 12, "650 nm": 13}, "permittivity_at_633_nm": {"ε1": 2.4, "ε2": 1.0}, "dip_in_reflectance": {"wavelength_nm": 530, "reflectance_percent": 9}, "interband_ε2": {"0.5 eV": 19, "0.75 eV": 3.5, "1 eV": 1.5, "1.25 eV": 1.0, "1.5 eV": 0.74, "2 eV": 0.94, "3 eV": 0.67, "5 eV": 6.8}, "colour_CIELAB": {"L*": 39, "a*": 8, "b*": -6, "C*": 10}, "sunlight_absorbed_by_an_opaque_piece_percent": 65, "daylight_through_a_10_nm_film_percent": 90, "width_of_hyperbolic_range_eV": 1.36, "absorption_of_a_small_sphere_in_water_um2_per_um3": {"400 to 700 nm": 6.6, "700 to 1350 nm": 24}, "mean_interband_ε2_from_800_to_2500_nm": 3.4}, "structure": {"cell": {"a": 6.561, "c": 6.828}, "sites": [["Cu", "2a", 0, 0, 0.25], ["Mg", "4d", "1/3", "2/3", 0], ["Se", "6g", 0.3506, 0, 0.25]], "relaxed_in": "r²SCAN", "starting_structure": "a calculated one from the Alexandria database"}, "ground_state": {"method": "r²SCAN", "program": "dft", "energy_above_hull_meV_per_atom": 112, "magnetic_order": "none"}, "notes_on_the_results": {"notes": ["The free electrons' plasma energy is 3.23 eV (3.9 across c and 0.7 along c). The plasmon is given for light polarised across c, where the crystal conducts best. With the transitions between bands, the lowest plasmon lies at 1.83 eV, where that polarisation's ε₁ rises through zero and ε₂, with the free electrons' part, is 1.3. By axis, the lowest plasmons are: 1.83 eV across c and none under 8 eV (a zero at 0.23 eV is too damped) along c.", "Up to 8 eV, the mean ε₂ of the transitions between bands has local peaks of 0.98 at 2.0 eV, 0.73 at 2.9 eV and 9.3 at 6.6 eV. For light polarised across c, the ε₂ of the transitions between bands is already over 1 at 0.3 eV, the lowest energy that is looked at, so no onset is given. But it falls under 1 higher up. Counting only energies below 5 eV, it stays there longest from 2.98 eV, and that stretch ends at 3.88 eV. It is over 1 at the plasmon, so no clear window, in which it would stay under 1, opens there.", "At 633 nm, depending on the polarisation, it reflects 10% across c and 17% along c, a contrast of 7 points.", "Between 0.5 and 5 eV, a small sphere of it in water absorbs with its most prominent peak at 1.49 eV, where its cross-section for each volume is 70 μm² per μm³ and ε is −3.3 + 1.5i for the polarisation that absorbs most. The sphere's plasmon needs ε₁ near −3.5 and a small ε₂.", "From 0.31 eV to 1.67 eV the crystal is hyperbolic: ε₁ is negative for one polarisation and positive for another, and in both larger in size than ε₂. The loss matters least at 1.00 eV, where ε is −15 + 3.4i across c and 4.9 + 0.76i along c. Its lower end is set by the positive ε₁, and just beyond it ε is 2.6 + 2.6i along c. Its upper end is set by the negative ε₁, and just beyond it ε is −1.2 + 1.3i across c."]}, "run_times": {"this_property": ["r²SCAN single point with independent-particle optics (12 atoms, 7×7×7 k-mesh, 161 bands, k·p interpolation between the k-points): 1.7 min on 4 vCPUs (AMD EPYC)."]}}